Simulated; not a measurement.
{"material": "Si₀.₀₆₂₅Ge₀.₉₃₇₅/In₀.₃₇₅Ga₀.₆₂₅P on AlAs₀.₅P₀.₅(110)", "family": "junctions between semiconductors of different families", "design": {"substrate": "AlAs0.5P0.5", "face": "110", "first": "Si0.0625Ge0.9375", "second": "In0.375Ga0.625P"}, "junction": "Si₀.₀₆₂₅Ge₀.₉₃₇₅/In₀.₃₇₅Ga₀.₆₂₅P on AlAs₀.₅P₀.₅(110)", "substrate": "AlAs0.5P0.5", "face": "110", "method": "VASP 6.6.1. Each layer is strained to the substrate's lattice and relaxed in r²SCAN+rVV10. Its band edges are HSE06's, plus the shift that spin–orbit coupling gives the valence edge in r²SCAN. A superlattice of the two, relaxed in r²SCAN, lines them up. An alloy's conduction edge is the centre of its lowest unfolded valley. In both layers, high levels have a lower weight in that centre, which falls to nothing between 1.2 and 1.6 eV above the mean energy of the lower half of the valley's weight. In both layers, the small cell gives only each valley's mean over its equivalent points, which is split as the same strain splits it in the parent crystals, by their HSE06 runs. A parent with no gap, or with no run under this sign of strain, takes a similar crystal's splitting. In group IV, X keeps the small cell's own splitting. An alloy's valence edge comes from the centre of its cell's three top levels, split again by the standard three-band formula, with its parents' calculated splitting under this strain and the cell's own strength of spin–orbit coupling.", "check_against_measurements": {"summary": "Against 14 measured junctions between families, the barrier for holes missed by 0.38 eV on average and by up to 0.75. Ten have germanium or its tin alloy as one side, six of them from one laboratory, and all ten steps came out too large in size. Only two join a III–V to a II–VI, and both came out about 0.2 eV too small. The other two, with silicon and copper chloride, came out 0.6 eV too small, and silicon-rich layers were left out of these rules after that was seen. Ten were measured on (001), where the offset depends on the interface's make-up, and all were calculated on (110). Barriers for electrons missed by 0.34 on average, their changes were no better than predicting none, and the gaps weren't scored.", "properties": {"barrier for holes": {"bar": "missed, with values 0.38 eV off on average against a bar of 0.34, though its error in a change is 0.17 where predicting no change has 0.49", "least_change_taken_as_resolved": "0.65 eV"}}, "failed": {"barrier for electrons": "an error in a change of 0.34 eV, against a bar of 0.17 and 0.33 for predicting no change"}}, "limits": "The atoms are at rest and the interfaces abrupt. Each layer is taken as coherent and uniform, whether or not it could be grown so. This method's gaps are mostly too small, by up to about 0.3 eV in cubic III–V compounds, 0.5 in cubic II–VI ones and 0.9 in ZnO, so it can close a narrow gap that is really open. Real interfaces between families mix and dope each other, which is left out. Against the centre of the top levels in cells of 256 atoms, in r²SCAN without spin–orbit coupling, an alloy's valence edge was mostly within 0.04 eV, but up to 0.12 too low in alloys of very unlike anions, whose highest, partly localised level lay up to 0.18 above it. The small cell also mixes the valleys, so the conduction edge can lie 0.3 eV or more above the cell's lowest level, and is then uncertain by about 0.1. The check against measurements was made without the lower weight of high levels or the parents' splitting of the valleys, so it doesn't test those steps.", "definition": "A barrier is the step in energy that a carrier meets in passing from the first layer into the second, as the mean of the superlattice's two interfaces. For electrons it is the second layer's conduction edge less the first's, and for holes the first layer's valence edge less the second's.", "barriers_eV": {"HSE06": {"electrons": 0.423, "holes": 0.939}, "HSE06 with spin–orbit coupling": {"electrons": 0.423, "holes": 1.001}}, "alignment_as_calculated": "of type I, with both carriers in the first layer, though its smaller barrier is near enough to zero for the method's error to change the type", "first_layer": {"material": "Si0.0625Ge0.9375", "cell": "one special quasirandom structure of 32 atoms", "unstrained_a_by_Vegards_law_A": 5.637, "mean_strain_in_plane_percent": -1.3, "strain_along_growth_axis_percent": 0.56, "mean_tensile_stress_in_plane_GPa": -2.3, "mean_bond_lengths_A": {"Ge–Ge": 2.429, "Si–Ge": 2.392}, "band_gap_eV": {"HSE06": 0.762, "HSE06 with spin–orbit coupling": 0.679}, "HSE06_valleys_above_conduction_edge_eV": {"L": [0.23, 0.23, 0.0, 0.0], "Δ": [0.21, 0.21, 0.09], "X": [0.39, 0.37, 0.16], "Γ": [0.44]}, "splitting_of_top_two_valence_bands_from_its_parents_under_this_strain_eV": 0.091, "small_cells_own_highest_level_above_the_valence_edge_eV": -0.005, "structure_before_relaxing": {"cell_A": [[7.869, 0.0, 0.0], [0.0, 11.128, 0.0], [0.0, 0.0, 8.035]], "symbols": ["Ge", "Si", "Ge", "Ge", "Ge", "Ge", "Ge", "Ge", "Ge", "Ge", "Ge", "Ge", "Ge", "Ge", "Ge", "Si", "Ge", "Ge", "Ge", "Ge", "Ge", "Ge", "Ge", "Ge", "Ge", "Ge", "Ge", "Ge", "Ge", "Ge", "Ge", "Ge"], "positions_A": [[0.0, 0.0, 1.004], [0.0, 1.391, 3.013], [1.967, 2.782, 3.013], [1.967, 4.173, 1.004], [0.0, 0.0, 5.022], [0.0, 1.391, 7.03], [1.967, 2.782, 7.03], [1.967, 4.173, 5.022], [0.0, 5.564, 1.004], [0.0, 6.955, 3.013], [1.967, 8.346, 3.013], [1.967, 9.737, 1.004], [0.0, 5.564, 5.022], [0.0, 6.955, 7.03], [1.967, 8.346, 7.03], [1.967, 9.737, 5.022], [3.934, 0.0, 1.004], [3.934, 1.391, 3.013], [5.902, 2.782, 3.013], [5.902, 4.173, 1.004], [3.934, 0.0, 5.022], [3.934, 1.391, 7.03], [5.902, 2.782, 7.03], [5.902, 4.173, 5.022], [3.934, 5.564, 1.004], [3.934, 6.955, 3.013], [5.902, 8.346, 3.013], [5.902, 9.737, 1.004], [3.934, 5.564, 5.022], [3.934, 6.955, 7.03], [5.902, 8.346, 7.03], [5.902, 9.737, 5.022]]}, "structure_after_relaxing": {"cell_A": [[7.869, 0.0, 0.0], [0.0, 11.128, 0.0], [0.0, 0.0, 8.017]], "symbols": ["Ge", "Si", "Ge", "Ge", "Ge", "Ge", "Ge", "Ge", "Ge", "Ge", "Ge", "Ge", "Ge", "Ge", "Ge", "Si", "Ge", "Ge", "Ge", "Ge", "Ge", "Ge", "Ge", "Ge", "Ge", "Ge", "Ge", "Ge", "Ge", "Ge", "Ge", "Ge"], "positions_A": [[0.001, 0.03, 1.03], [0.004, 1.38, 3.011], [1.941, 2.767, 3.006], [1.963, 4.16, 1.006], [0.027, 0.008, 4.983], [0.004, 1.376, 7.011], [1.966, 2.789, 7.015], [1.963, 4.159, 5.007], [0.005, 5.578, 1.002], [0.005, 6.954, 3.011], [1.967, 8.376, 3.034], [1.962, 9.735, 1.006], [-0.0, 5.571, 5.011], [0.005, 6.955, 7.011], [1.962, 8.383, 6.987], [1.963, 9.738, 5.006], [3.934, 0.006, 1.003], [3.93, 1.378, 3.01], [5.928, 2.76, 3.01], [5.906, 4.16, 1.006], [3.908, -0.016, 5.01], [3.93, 1.377, 7.011], [5.902, 2.782, 7.011], [5.906, 4.158, 5.007], [3.93, 5.571, 1.006], [3.929, 6.953, 3.01], [5.901, 8.352, 3.007], [5.907, 9.736, 1.006], [3.935, 5.564, 5.007], [3.929, 6.955, 7.011], [5.906, 8.36, 7.014], [5.906, 9.737, 5.006]]}}, "second_layer": {"material": "In0.375Ga0.625P", "cell": "one special quasirandom structure of 32 atoms", "unstrained_a_by_Vegards_law_A": 5.604, "mean_strain_in_plane_percent": -0.71, "strain_along_growth_axis_percent": 0.35, "mean_tensile_stress_in_plane_GPa": -1.3, "mean_bond_lengths_A": {"Ga–P": 2.367, "In–P": 2.51}, "band_gap_eV": {"HSE06": 2.124, "HSE06 with spin–orbit coupling": 2.103}, "HSE06_valleys_above_conduction_edge_eV": {"Γ": [0.0], "X": [0.09, 0.09, 0.01], "Δ": [0.11, 0.11, 0.04], "L": [0.22, 0.22, 0.1, 0.1]}, "splitting_of_top_two_valence_bands_from_its_parents_under_this_strain_eV": 0.04, "small_cells_own_highest_level_above_the_valence_edge_eV": -0.003, "structure_before_relaxing": {"cell_A": [[7.869, 0.0, 0.0], [0.0, 11.128, 0.0], [0.0, 0.0, 7.959]], "symbols": ["In", "P", "In", "P", "Ga", "P", "In", "P", "In", "P", "Ga", "P", "In", "P", "Ga", "P", "Ga", "P", "Ga", "P", "Ga", "P", "Ga", "P", "In", "P", "Ga", "P", "Ga", "P", "Ga", "P"], "positions_A": [[0.0, 0.0, 0.995], [0.0, 1.391, 2.985], [1.967, 2.782, 2.985], [1.967, 4.173, 0.995], [0.0, 0.0, 4.975], [0.0, 1.391, 6.964], [1.967, 2.782, 6.964], [1.967, 4.173, 4.975], [0.0, 5.564, 0.995], [0.0, 6.955, 2.985], [1.967, 8.346, 2.985], [1.967, 9.737, 0.995], [0.0, 5.564, 4.975], [0.0, 6.955, 6.964], [1.967, 8.346, 6.964], [1.967, 9.737, 4.975], [3.934, 0.0, 0.995], [3.934, 1.391, 2.985], [5.902, 2.782, 2.985], [5.902, 4.173, 0.995], [3.934, 0.0, 4.975], [3.934, 1.391, 6.964], [5.902, 2.782, 6.964], [5.902, 4.173, 4.975], [3.934, 5.564, 0.995], [3.934, 6.955, 2.985], [5.902, 8.346, 2.985], [5.902, 9.737, 0.995], [3.934, 5.564, 4.975], [3.934, 6.955, 6.964], [5.902, 8.346, 6.964], [5.902, 9.737, 4.975]]}, "structure_after_relaxing": {"cell_A": [[7.869, 0.0, 0.0], [0.0, 11.128, 0.0], [0.0, 0.0, 7.953]], "symbols": ["In", "P", "In", "P", "Ga", "P", "In", "P", "In", "P", "Ga", "P", "In", "P", "Ga", "P", "Ga", "P", "Ga", "P", "Ga", "P", "Ga", "P", "In", "P", "Ga", "P", "Ga", "P", "Ga", "P"], "positions_A": [[-0.026, -0.04, 0.994], [-0.093, 1.36, 3.094], [2.002, 2.734, 3.022], [1.962, 4.17, 0.994], [-0.034, -0.043, 4.97], [-0.093, 1.36, 6.847], [2.002, 2.734, 6.918], [2.07, 4.293, 4.97], [-0.052, 5.62, 0.994], [-0.009, 7.153, 2.982], [2.005, 8.406, 3.014], [2.075, 9.678, 0.994], [-0.048, 5.624, 4.97], [-0.009, 7.153, 6.959], [2.005, 8.406, 6.927], [1.969, 9.781, 4.97], [3.97, -0.058, 0.994], [4.025, 1.247, 2.983], [5.862, 2.721, 3.016], [5.896, 3.983, 0.994], [3.967, -0.051, 4.97], [4.025, 1.247, 6.958], [5.862, 2.721, 6.925], [5.789, 4.104, 4.97], [3.978, 5.62, 0.994], [3.954, 7.039, 3.088], [5.872, 8.404, 3.014], [5.8, 9.63, 0.994], [3.973, 5.622, 4.97], [3.954, 7.039, 6.853], [5.872, 8.404, 6.927], [5.901, 9.733, 4.97]]}}, "superlattice_before_relaxing": {"cell_A": [[7.869, 0.0, 0.0], [0.0, 11.128, 0.0], [0.0, 0.0, 31.939]], "symbols": ["Ge", "Si", "Ge", "Ge", "Ge", "Ge", "Ge", "Ge", "Ge", "Ge", "Ge", "Ge", "Ge", "Ge", "Ge", "Si", "Ge", "Ge", "Ge", "Ge", "Ge", "Ge", "Ge", "Ge", "Ge", "Ge", "Ge", "Ge", "Ge", "Ge", "Ge", "Ge", "Ge", "Si", "Ge", "Ge", "Ge", "Ge", "Ge", "Ge", "Ge", "Ge", "Ge", "Ge", "Ge", "Ge", "Ge", "Si", "Ge", "Ge", "Ge", "Ge", "Ge", "Ge", "Ge", "Ge", "Ge", "Ge", "Ge", "Ge", "Ge", "Ge", "Ge", "Ge", "In", "P", "In", "P", "Ga", "P", "In", "P", "In", "P", "Ga", "P", "In", "P", "Ga", "P", "Ga", "P", "Ga", "P", "Ga", "P", "Ga", "P", "In", "P", "Ga", "P", "Ga", "P", "Ga", "P", "In", "P", "In", "P", "Ga", "P", "In", "P", "In", "P", "Ga", "P", "In", "P", "Ga", "P", "Ga", "P", "Ga", "P", "Ga", "P", "Ga", "P", "In", "P", "Ga", "P", "Ga", "P", "Ga", "P"], "positions_A": [[0.001, 0.03, 1.03], [0.004, 1.38, 3.011], [1.941, 2.767, 3.006], [1.963, 4.16, 1.006], [0.027, 0.008, 4.983], [0.004, 1.376, 7.011], [1.966, 2.789, 7.015], [1.963, 4.159, 5.007], [0.005, 5.578, 1.002], [0.005, 6.954, 3.011], [1.967, 8.376, 3.034], [1.962, 9.735, 1.006], [7.868, 5.571, 5.011], [0.005, 6.955, 7.011], [1.962, 8.383, 6.987], [1.963, 9.738, 5.006], [3.934, 0.006, 1.003], [3.93, 1.378, 3.01], [5.928, 2.76, 3.01], [5.906, 4.16, 1.006], [3.908, 11.112, 5.01], [3.93, 1.377, 7.011], [5.902, 2.782, 7.011], [5.906, 4.158, 5.007], [3.93, 5.571, 1.006], [3.929, 6.953, 3.01], [5.901, 8.352, 3.007], [5.907, 9.736, 1.006], [3.935, 5.564, 5.007], [3.929, 6.955, 7.011], [5.906, 8.36, 7.014], [5.906, 9.737, 5.006], [0.001, 0.03, 9.047], [0.004, 1.38, 11.028], [1.941, 2.767, 11.023], [1.963, 4.16, 9.023], [0.027, 0.008, 13.0], [0.004, 1.376, 15.028], [1.966, 2.789, 15.032], [1.963, 4.159, 13.024], [0.005, 5.578, 9.019], [0.005, 6.954, 11.027], [1.967, 8.376, 11.051], [1.962, 9.735, 9.023], [7.868, 5.571, 13.028], [0.005, 6.955, 15.027], [1.962, 8.383, 15.004], [1.963, 9.738, 13.023], [3.934, 0.006, 9.02], [3.93, 1.378, 11.027], [5.928, 2.76, 11.027], [5.906, 4.16, 9.023], [3.908, 11.112, 13.027], [3.93, 1.377, 15.028], [5.902, 2.782, 15.028], [5.906, 4.158, 13.023], [3.93, 5.571, 9.023], [3.929, 6.953, 11.027], [5.901, 8.352, 11.024], [5.907, 9.736, 9.023], [3.935, 5.564, 13.024], [3.929, 6.955, 15.027], [5.906, 8.36, 15.031], [5.906, 9.737, 13.023], [7.842, 11.088, 17.028], [7.775, 1.36, 19.128], [2.002, 2.734, 19.056], [1.962, 4.17, 17.028], [7.835, 11.085, 21.004], [7.775, 1.36, 22.881], [2.002, 2.734, 22.952], [2.07, 4.293, 21.004], [7.816, 5.62, 17.028], [7.86, 7.153, 19.015], [2.005, 8.406, 19.048], [2.075, 9.678, 17.028], [7.821, 5.624, 21.004], [7.86, 7.153, 22.993], [2.005, 8.406, 22.961], [1.969, 9.781, 21.004], [3.97, 11.07, 17.028], [4.025, 1.247, 19.017], [5.862, 2.721, 19.05], [5.896, 3.983, 17.028], [3.967, 11.077, 21.004], [4.025, 1.247, 22.991], [5.862, 2.721, 22.958], [5.789, 4.104, 21.004], [3.978, 5.62, 17.028], [3.954, 7.039, 19.122], [5.872, 8.404, 19.048], [5.8, 9.63, 17.028], [3.973, 5.622, 21.004], [3.954, 7.039, 22.886], [5.872, 8.404, 22.961], [5.901, 9.733, 21.004], [7.842, 11.088, 24.981], [7.775, 1.36, 27.08], [2.002, 2.734, 27.009], [1.962, 4.17, 24.981], [7.835, 11.085, 28.957], [7.775, 1.36, 30.834], [2.002, 2.734, 30.905], [2.07, 4.293, 28.957], [7.816, 5.62, 24.981], [7.86, 7.153, 26.968], [2.005, 8.406, 27.001], [2.075, 9.678, 24.981], [7.821, 5.624, 28.957], [7.86, 7.153, 30.946], [2.005, 8.406, 30.913], [1.969, 9.781, 28.957], [3.97, 11.07, 24.981], [4.025, 1.247, 26.97], [5.862, 2.721, 27.003], [5.896, 3.983, 24.981], [3.967, 11.077, 28.957], [4.025, 1.247, 30.944], [5.862, 2.721, 30.911], [5.789, 4.104, 28.957], [3.978, 5.62, 24.981], [3.954, 7.039, 27.075], [5.872, 8.404, 27.001], [5.8, 9.63, 24.981], [3.973, 5.622, 28.957], [3.954, 7.039, 30.839], [5.872, 8.404, 30.913], [5.901, 9.733, 28.957]]}, "superlattice_after_relaxing": {"cell_A": [[7.869, 0.0, 0.0], [0.0, 11.128, 0.0], [0.0, 0.0, 31.939]], "symbols": ["Ge", "Si", "Ge", "Ge", "Ge", "Ge", "Ge", "Ge", "Ge", "Ge", "Ge", "Ge", "Ge", "Ge", "Ge", "Si", "Ge", "Ge", "Ge", "Ge", "Ge", "Ge", "Ge", "Ge", "Ge", "Ge", "Ge", "Ge", "Ge", "Ge", "Ge", "Ge", "Ge", "Si", "Ge", "Ge", "Ge", "Ge", "Ge", "Ge", "Ge", "Ge", "Ge", "Ge", "Ge", "Ge", "Ge", "Si", "Ge", "Ge", "Ge", "Ge", "Ge", "Ge", "Ge", "Ge", "Ge", "Ge", "Ge", "Ge", "Ge", "Ge", "Ge", "Ge", "In", "P", "In", "P", "Ga", "P", "In", "P", "In", "P", "Ga", "P", "In", "P", "Ga", "P", "Ga", "P", "Ga", "P", "Ga", "P", "Ga", "P", "In", "P", "Ga", "P", "Ga", "P", "Ga", "P", "In", "P", "In", "P", "Ga", "P", "In", "P", "In", "P", "Ga", "P", "In", "P", "Ga", "P", "Ga", "P", "Ga", "P", "Ga", "P", "Ga", "P", "In", "P", "Ga", "P", "Ga", "P", "Ga", "P"], "positions_A": [[-0.016, 0.079, 0.998], [0.004, 1.507, 2.948], [1.934, 2.91, 3.021], [1.957, 4.29, 1.037], [0.03, 0.139, 4.929], [0.006, 1.501, 6.965], [1.967, 2.912, 7.022], [1.962, 4.279, 5.023], [-0.023, 5.675, 1.014], [-0.005, 7.088, 2.997], [1.966, 8.51, 3.004], [1.968, 9.792, 0.925], [7.869, 5.693, 4.986], [0.003, 7.089, 6.975], [1.964, 8.516, 6.971], [1.963, 9.865, 4.981], [3.948, 0.059, 0.976], [3.927, 1.519, 2.945], [5.931, 2.897, 2.967], [5.904, 4.202, 0.897], [3.903, 11.249, 4.959], [3.929, 1.499, 6.979], [5.902, 2.906, 6.996], [5.906, 4.278, 4.982], [3.95, 5.66, 0.985], [3.937, 7.089, 2.968], [5.9, 8.49, 3.015], [5.899, 9.77, 0.961], [3.933, 5.685, 4.959], [3.931, 7.086, 6.959], [5.904, 8.496, 7.003], [5.904, 9.879, 4.999], [0.0, 0.157, 9.0], [0.006, 1.514, 10.969], [1.939, 2.903, 11.011], [1.964, 4.295, 9.015], [0.032, 0.146, 12.926], [0.011, 1.452, 14.967], [1.991, 2.826, 14.974], [1.972, 4.286, 13.018], [0.003, 5.709, 8.976], [0.004, 7.07, 10.985], [1.967, 8.495, 11.06], [1.962, 9.86, 9.022], [7.871, 5.701, 12.987], [0.0, 7.078, 14.973], [1.984, 8.475, 15.001], [1.966, 9.881, 13.032], [3.935, 0.134, 8.998], [3.929, 1.516, 11.004], [5.931, 2.894, 11.041], [5.906, 4.288, 9.017], [3.907, 11.255, 13.004], [3.93, 1.375, 15.094], [5.885, 2.814, 15.05], [5.901, 4.284, 13.068], [3.933, 5.704, 8.97], [3.933, 7.079, 10.971], [5.905, 8.476, 11.03], [5.908, 9.861, 9.023], [3.936, 5.693, 12.955], [3.938, 7.047, 14.954], [5.89, 8.455, 14.99], [5.906, 9.893, 13.018], [7.859, 11.049, 17.047], [7.774, 1.237, 19.195], [2.004, 2.594, 19.026], [1.968, 4.017, 16.96], [7.835, 10.954, 21.055], [7.775, 1.233, 22.928], [2.0, 2.617, 22.937], [2.07, 4.169, 20.972], [7.839, 5.523, 17.017], [7.866, 7.025, 19.035], [2.004, 8.274, 19.082], [2.066, 9.602, 17.09], [7.819, 5.5, 21.03], [7.861, 7.019, 23.027], [2.002, 8.276, 22.983], [1.969, 9.654, 21.034], [3.953, 11.019, 17.054], [4.027, 1.114, 19.083], [5.861, 2.582, 19.108], [5.898, 3.92, 17.135], [3.968, 10.944, 21.052], [4.023, 1.126, 23.02], [5.863, 2.595, 22.979], [5.787, 3.987, 21.038], [3.961, 5.534, 17.046], [3.949, 6.913, 19.165], [5.873, 8.275, 19.05], [5.809, 9.581, 17.055], [3.971, 5.504, 21.046], [3.95, 6.908, 22.934], [5.874, 8.271, 22.978], [5.901, 9.599, 21.02], [7.845, 10.968, 25.033], [7.774, 1.233, 27.146], [2.005, 2.603, 27.014], [1.961, 4.037, 24.981], [7.832, 10.95, 29.027], [7.775, 1.262, 30.908], [1.979, 2.702, 30.966], [2.069, 4.174, 28.949], [7.817, 5.493, 25.021], [7.861, 7.033, 27.01], [2.003, 8.287, 27.004], [2.073, 9.553, 24.991], [7.821, 5.493, 28.994], [7.864, 6.995, 31.022], [1.986, 8.307, 30.922], [1.967, 9.647, 28.953], [3.969, 10.942, 24.998], [4.027, 1.112, 26.985], [5.861, 2.591, 26.995], [5.895, 3.858, 24.991], [3.969, 10.942, 28.971], [4.021, 1.232, 30.883], [5.88, 2.688, 30.894], [5.793, 3.991, 28.912], [3.974, 5.493, 25.032], [3.952, 6.922, 27.127], [5.873, 8.283, 27.006], [5.803, 9.507, 24.99], [3.973, 5.5, 29.013], [3.945, 6.917, 30.929], [5.885, 8.305, 30.958], [5.902, 9.587, 28.969]]}, "run_times": ["r²SCAN+rVV10 relaxation of a strained layer in VASP, 2 runs (32 atoms): 1,310 to 1,502 s each on 16 vCPUs (AMD EPYC).", "r²SCAN and HSE06 levels of a strained layer in VASP, 2 runs (32 atoms): 1,854 to 2,788 s each on 16 vCPUs (AMD EPYC).", "r²SCAN levels of a strained layer, without and with spin–orbit coupling, in VASP, 2 runs (32 atoms): 896 to 1,174 s each on 16 vCPUs (AMD EPYC).", "r²SCAN relaxation of the superlattice in VASP (128 atoms): 2,393 s on 60 vCPUs (AMD EPYC)."]}